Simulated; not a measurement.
{"formula": "Na2TlGdO4", "space_group": "Fmmm", "property": "refractive index and optical absorption", "method": {"name": "r²SCAN by independent particles, moved to HSE06's gap, without excitons, local fields, phonons or spin–orbit coupling", "program": "dft", "known_error": "We have no test on magnets, and in our tests on 54 other crystals with direct gaps over 1.2 eV, it missed the refractive index measured below the gap by 3% on average."}, "notes": ["In a magnet one shift for all transitions is crude, and those within an ion's own shell, which colour many such crystals, are missing. If p, d or f levels of Tl form a band edge, spin–orbit coupling mixes them, which can brighten a weak or forbidden transition, though not one that parity forbids, and can shrink the spread between polarisations. r²SCAN misplaces the f levels of Gd, so the transitions from or to them are unreliable.", "The onsets share the error of HSE06's gap. In our tests on 150 semiconductors to which it gave 1 to 4 eV, HSE06 missed the measured gap by 0.3 eV on average, and was up to about 1 eV too narrow in ionic ones.", "The remaining notes are on the crystal's structure and ground state.", "The gap in r²SCAN is typically 20 to 30% too narrow, by our tests.", "r²SCAN can choose the wrong magnetic order, or give one to a crystal that really has none."], "values": {"refractive_index_at_long_wavelengths": 2.05, "electronic_permittivity": 4.2, "refractive_index_at_589_nm": 2.17, "refractive_index_at_589_nm_by_polarisation": {"along a": 2.17, "along b": 2.18, "along c": 2.15}, "birefringence_at_long_wavelengths": 0.023, "birefringence_at_589_nm": 0.031, "abbe_number": null, "onset_of_direct_absorption_at_1_per_μm_eV": 2.35, "onset_above_band_gap_eV": 0.13, "onset_of_direct_absorption_at_10_per_μm_eV": 3.75, "direct_absorption_at_589_nm_per_μm": 0, "efficiency_of_an_ideal_solar_cell_0.5_μm_thick_by_direct_absorption_percent": 14.1}, "structure": {"cell": {"a": 6.724, "b": 9.683, "c": 13.542}, "sites": [["Na", "8e", 0.25, 0.25, 0], ["Na", "8i", 0, 0, 0.1141], ["Tl", "8f", 0.25, 0.25, 0.25], ["Gd", "8i", 0, 0, 0.3759], ["O", "8d", 0.25, 0, 0.25], ["O", "8g", 0.2786, 0, 0], ["O", "16m", 0, 0.2418, 0.363]], "relaxed_in": "r²SCAN", "starting_structure": "a calculated one, made by putting other elements into a structure from the Materials Project or the Crystallography Open Database and relaxing it with the learned potential PET-OMat"}, "ground_state": {"method": "r²SCAN", "program": "dft", "energy_above_hull_meV_per_atom": 28, "magnetic_order": "antiferromagnetic"}, "notes_on_the_results": {"notes": ["Every transition is moved up by 0.96 eV, which makes the least direct gap 2.21 eV, as in HSE06. That is also its band gap.", "The transition across r²SCAN's least direct gap, at Γ, is weak: its Kane energy 2|p|²/m is 0.22 eV, as a mean over polarisations (0.66 along a, 0.00 along b and 0.00 along c). The first transition at that point whose mean Kane energy is 1 eV or more lies 1.54 eV higher.", "Some polarisation reaches 1 per μm at 2.26 eV, and at 2.62 eV all of them do, a spread of 0.36 eV. By axis, it is first reached at 2.26 eV along a, 2.62 eV along b and 2.32 eV along c.", "Up to 9 eV, the mean ε₂, smoothed by 0.1 eV, has peaks of 3.1 at 5.1 eV and 4.8 at 8.0 eV.", "The mean index rises by 0.1026 from 656 to 486 nm, for an Abbe number of 11.4, which doesn't count, since the crystal absorbs at or near those wavelengths.", "Sunlight (AM1.5G) offers 10.4 mA/cm² above the band gap of 2.21 eV, of which a film 500 nm thick on a mirror, with no reflection at its front, absorbs 8.1. With only the radiative loss of a perfect absorber with that gap, a film's efficiency would be 14.1%."]}, "run_times": {"this_property": ["HSE06 single point with band energies (16 atoms, 45 k-points, bands at 4 k-points, spin-polarised): 58 s on 16 vCPUs (Intel Xeon).", "r²SCAN single point with independent-particle optics (16 atoms, 189 k-points, 145 bands, k·p interpolation between the k-points, spin-polarised): 93 s on 16 vCPUs (Intel Xeon).", "r²SCAN single point with independent-particle optics (16 atoms, 189 k-points, 1 k-point for the optics, 45 empty bands, spin-polarised): 36 s on 16 vCPUs (AMD EPYC).", "Together these used 50 vCPU-minutes."]}}